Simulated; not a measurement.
{"formula": "YIn3", "space_group": "Pm-3m", "property": "electron–phonon coupling and superconductivity", "method": {"name": "Harmonic phonons and their coupling to the electrons by linear response in r²SCAN, without spin–orbit coupling, and then the isotropic Eliashberg equations, with an assumed μ* of 0.13, the conventional value (arXiv:cond-mat/9604124), which we take at the phonons' root mean square energy", "program": "dft", "known_error": "In our tests on 39 superconductors it gave 0.3 to 5.5 times the measured transition temperature, and typically 1.3 times, on 20 its λ was typically 1.5 times the value inferred from experiment, and a few metals that hardly superconduct, or don't, got transitions of up to 12 K."}, "notes": ["The mesh of phonons stands for a supercell 14 Å wide. The electrons' smearing of 0.4 eV, with which the phonons were calculated, can hide a weak charge-density wave. For the sums over the Fermi surface, the phonons and their coupling were interpolated onto a much denser mesh.", "Our own script gets the gap at 0 K, which is Δ and not 2Δ, from the isotropic transition by Mitrović's fit, the coherence length from that gap, and the penetration depth from λ and the plasma energy, as means over directions for a crystal without defects."], "caution": "Some of these results are doubtful; see the notes after them.", "values": {"electron_phonon_coupling_lambda": 0.51, "lambda_by_the_element_that_moves": {"Y": 0.13, "In": 0.38}, "three_lowest_branches_share_of_lambda_percent": 30, "most_strongly_coupled_share_of_the_zone_that_gives_half_of_lambda_percent": 45, "superconducting_temperature_K": 0.97, "superconducting_temperature_at_other_mu_star_K": {"0.10": 1.6, "0.16": 0.51}, "superconducting_temperature_anisotropic_K": 0.97, "superconducting_temperature_by_mcmillans_formula_K": 1.1, "superconducting_temperature_by_allen_and_dynes_formula_K": 1.1, "superconducting_gap_meV": 0.15, "london_penetration_depth_nm": 37, "coherence_length_nm": 830, "sommerfeld_coefficient_with_phonon_enhancement_mJ_per_K2_per_mol_of_formula_units": 7.4, "states_of_both_spins_at_fermi_level_per_eV_per_atom": 0.52, "plasma_energy_eV": 6.6, "root_mean_square_fermi_speed_1e6_m_per_s": 0.88, "coupling_weighted_logarithmic_mean_phonon_energy_meV": 11, "coupling_weighted_root_mean_square_phonon_energy_meV": 13, "lambda_times_mean_square_phonon_energy_meV2": 89, "phonon_energy_below_which_half_of_lambda_lies_meV": 12, "highest_phonon_energy_meV": 21}, "measured": ["The measured resistivity is about 8 μΩ cm, at room temperature, by a four-wire technique, on single crystals (Johnson et al., arXiv:1112.3083, 2011).", "The measured superconducting critical temperature is 0.825 K, by heat capacity, on a single crystal (Johnson et al., arXiv:1112.3083, 2011).", "A measured resistivity includes scattering by defects, and in a magnet by spins.", "Measured: superconducting temperature 0.78 K (L1_2)."], "structure": {"cell": {"a": 4.614}, "sites": [["Y", "1a", 0, 0, 0], ["In", "3c", 0, 0.5, 0.5]], "relaxed_in": "r²SCAN", "starting_structure": "a measured one from the Crystallography Open Database"}, "ground_state": {"method": "r²SCAN", "program": "dft", "energy_above_hull_meV_per_atom": 0, "magnetic_order": "none"}, "notes_on_the_results": {"notes": ["The density of states is averaged over much less than 0.1 eV, and a mean over that range differs from it.", "The anisotropic transition temperature is from equations that let the gap vary over the Fermi surface, and follow the density of states away from the Fermi level. At a quarter of that temperature, the middle 90% of the states at the Fermi level have gaps of 0.135 to 0.156 meV, a spread of 14% of their mean. With a transition under 1 K, that spread is unsure, and isn't among the values.", "With an eighth of the points on the mesh for the Fermi surface, λ comes out 21% lower, and the transition 0.7 K lower. That is usually mostly the coarser mesh's own error, and no error bar. The full mesh's density of states is within 3% of the converged one. The phonons' own mesh wasn't refined. The phonons were calculated directly at none of the wavevectors that would double the primitive cell, so an instability there could be missed.", "The remaining notes are on the crystal's structure and ground state.", "Learned potentials relaxed some other structures of this formula and put them higher, and DFT didn't calculate them, so one may still be lower."]}, "run_times": {"this_property": ["r²SCAN single point (4 atoms, 5×5×5 k-mesh): 5 s on 4 vCPUs (AMD EPYC).", "r²SCAN relaxation, 2 runs (4 atoms): 7 s (500 k-points, 3 steps) and 8 s (2,000 k-points, 2 steps) on 4 vCPUs (AMD EPYC).", "r²SCAN DFPT electron–phonon coupling with its ground state, Boltzmann resistivity and Eliashberg equations (4 atoms, 9×9×9 k-mesh, 3×3×3 q-mesh, 22×22×22 fine k- and q-mesh): 14 min on 16 vCPUs (AMD EPYC).", "Together these used 3.6 vCPU-hours."]}}